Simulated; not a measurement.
{"formula": "Tm2Mo2C3", "space_group": "C2/m", "property": "orbital make-up of the electronic states", "method": {"name": "r²SCAN, with Löwdin's projections of the states", "program": "our DFT code", "known_error": "In our tests on 61 crystals, our DFT code and VASP agreed within 0.05 eV on a centre and 1 point on a share nine times in ten, but another choice of orbitals often changes a share by 10 to 60% of itself, and typically moves a centre by 0.1 eV, or by 0.3 for an early metal's d and 0.7 for a metal's p."}, "notes": ["Our DFT code projects the states on free atoms' orbitals, made orthogonal by Löwdin's method, and our own script averages over energy, so counts and shares are approximate.", "A shell's centre is the mean energy of the middle 80% of its filled states, over all its element's atoms, and its marks are the means around their 10% and 90% points. Its count includes its share of the bonds, so a formally empty shell has one too.", "Energies are from the Fermi level, and states are counted down to −17 eV. A shell may have gaps between its marks, so its centre is a mean and needn't be a level. Weight in a distant band can pull a mark far out, and the centre too.", "Densities of states are of both spins, and are converged to about 5%, except beside narrow peaks and in dips. Those at the Fermi level are averaged over about 0.1 eV, so beside a steep edge they take in its tail.", "The rest of the states lies in shells that aren't named, such as most elements' outer s, or in no orbital, as between the atoms. Most metals' empty p shells aren't projected on, so their neighbours' counts and shares take in part of that weight.", "The d shell of Tm is wide enough to take in part of the neighbours' states, so its weight in the filled states and at the Fermi level can be too high.", "The remaining notes are on the crystal's structure and ground state.", "Tm is calculated as trivalent, with its 4f electrons held in the core, so their moment and levels are left out. Its PAW file is pslibrary's, regenerated with an added f projector that was set by agreement with VASP."], "caution": "The crystal's structure or ground state is in some doubt; see the notes after the results.", "structure": {"cell": {"a": 11.228, "b": 3.349, "c": 5.617, "beta": 108.56}, "sites": [["Tm", "4i", 0.385, 0, 0.6814], ["Mo", "4i", 0.1488, 0, 0.8706], ["C", "2a", 0, 0, 0], ["C", "4i", 0.2708, 0, 0.2456]], "relaxed_in": "r²SCAN", "starting_structure": "a calculated one from the Materials Project"}, "values": {"filled_shells": {"Tm 5d": {"electrons_per_atom": 2.0, "centre_eV": null, "lower_mark_eV": null, "upper_mark_eV": -0.6}, "Mo 4d": {"electrons_per_atom": 5.0, "centre_eV": -3.38, "lower_mark_eV": null, "upper_mark_eV": -0.8}, "C 2p": {"electrons_per_atom": 3.2, "centre_eV": -3.73, "lower_mark_eV": -5.4, "upper_mark_eV": -1.7}}, "states_at_the_fermi_level_per_eV_per_atom": 0.33, "mean_states_per_eV_per_atom_in_ranges_from_the_fermi_level": {"−1.5 to 0 eV": 0.49, "−0.3 to 0 eV": 0.36, "0 to 0.3 eV": 0.26, "0 to 1.5 eV": 0.38}, "shares_at_the_fermi_level_percent": {"Mo 4d": 53, "Tm 5d": 27, "C 2p": 16, "the rest": 5}, "states_at_the_fermi_level_per_eV_per_atom_of_its_element": {"Tm 5d": 0.31, "Mo 4d": 0.61, "C 2p": 0.12}}, "ground_state": {"method": "r²SCAN", "program": "our DFT code", "energy_above_hull_meV_per_atom": 38, "magnetic_order_without_4f_moments": "none"}, "notes_on_the_results": {"notes": ["Part of Tm 5d lies far down, among the s bands, which pull its lower mark down to −9.8 eV, and can pull its centre too, which comes out at −3.22 eV, so neither is given as a value.", "Part of Mo 4d lies far down, among the s bands, which pull its lower mark down to −7.9 eV, so that isn't given as a value.", "Within 1.5 eV of the Fermi level the density of states, per eV and atom and averaged over about 0.1 eV, is highest (0.79) at −1.30 eV. It stays above half of that from −1.78 to −0.63 eV, which reaches beyond those 1.5 eV. Within 1.5 eV of the Fermi level it is lowest (0.23) at +0.15 eV.", "The remaining notes are on the crystal's structure and ground state.", "The crystal lies 38 meV per atom above another structure of this formula, one from the Materials Project in space group C2/m too but with its atoms arranged differently."]}, "run_times": {"this_property": ["Our DFT code, r²SCAN single point with density of states (7 atoms, 847 k-points, 5,733-point k-mesh for the density of states): 27 s on 16 vCPUs (AMD EPYC)."]}}